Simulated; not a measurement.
{"formula": "Gd2SiBr2", "space_group": "P-3m1", "property": "band gap", "method": {"name": "HSE06, without phonons or spin–orbit coupling", "program": "dft", "known_error": "In our tests on 27 semiconductors to which it gave under 1 eV, HSE06 missed the measured gap by 0.2 eV on average."}, "notes": ["Whether the gap is direct is judged in the zone of the magnetic cell, which is twice as large as the crystal's primitive cell and folds its bands.", "HSE06 with spin–orbit coupling isn't set up here for magnets.", "The remaining notes are on the crystal's structure and ground state.", "r²SCAN+rVV10 can choose the wrong magnetic order, or give one to a crystal that really has none."], "structure": {"cell": {"a": 4.147, "c": 9.848}, "sites": [["Gd", "2d", "1/3", "2/3", 0.1642], ["Si", "1a", 0, 0, 0], ["Br", "2d", "1/3", "2/3", 0.6574]], "relaxed_in": "r²SCAN+rVV10", "starting_structure": "a calculated one from the Alexandria database"}, "values": {"band_gap_eV": 0.35, "gap_type": "indirect, but nearly direct", "least_direct_gap_eV": 0.37, "band_gap_with_spin_orbit_eV": null}, "ground_state": {"method": "r²SCAN+rVV10", "program": "dft", "energy_above_hull_meV_per_atom": 0, "band_gap_eV": 0.19, "magnetic_order": "antiferromagnetic"}, "run_times": {"this_property": ["HSE06 single point with band energies, 4 runs (10 atoms, 30 k-points, spin-polarised): from 28 s (bands at 9 k-points) to 55 s (bands at 7 k-points) on 16 vCPUs, summing to 2.6 min.", "PBEsol+U single point, 2 runs (10 atoms, 8 k-points, spin-polarised): 5 to 11 s each on 4 vCPUs (Intel Xeon).", "PBEsol+U search for the lowest filling of the orbitals (10 atoms, 8 k-points, spin-polarised, light settings): 45 s on 4 vCPUs (Intel Xeon).", "Together these used 45 vCPU-minutes."]}}